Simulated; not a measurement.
{"formula": "HfO2", "space_group": "Pca2_1", "property": "a dopant's or impurity's charge states, levels and formation energy", "of": {"defect": "interstitial W"}, "series": ["Guests between the atoms in HfO2 (Pca2_1)", "W between the atoms in different crystals"], "results": {"r²SCAN": {"method": {"name": "r²SCAN supercell at one k-point, searched from several starting structures in PBEsol, with more supplied afterwards, corrected for its size, and set against HSE06's band edges, with the energies of the states that are stable or nearly so from a larger supercell of 192 atoms", "program": "VASP 6.6.1 for the supercells and the alignment of the band edges, and our DFT code for the host's permittivities, gap in HSE06 and competing phases, with our own scripts for the search, the relaxations and the size correction", "known_error": "As it's run here, against 10 measured levels of interstitials (all in Si or Ge), this method was 0.08 eV off on average, or 7% of the gap (18% at worst), where guessing mid-gap is 27% off. Any that it didn't find in the gap (2) count as at its edge. That passed our mark. As it's run here, against 33 measured levels of 4d and 5d metals on a site (21 in Si or Ge), this method was 0.18 eV off on average, or 14% of the gap (35% at worst), and mostly too high, where guessing mid-gap is 26% off. Any that it didn't find in the gap (5) count as at its edge. That passed our mark. The tests of the method as it's run here weren't blind: the calculation, and our rules for which values count, were refined after results on those cases had been seen, though nothing was fitted to them. Formation energies were checked only for 8 interstitial 3d metals in Si, and were 0.43 eV (16%) from measured ones on average, and mostly too low.", "formation_energies": "They are VASP's, all raised by 0.08 eV, which is our DFT code's difference from it on single points at a charge of +2, each with its own elements. That is because VASP's PAW files here are lighter. At a charge of +6 the shifted energy still lies about 0.24 eV above our DFT code's."}, "values": {"host_band_gap_in_HSE06_eV": 6.08, "stable_charges": [6, 5, 4, 3, 2, 1, 0], "further_charges_may_be_stable": true, "transition_levels": [{"charges": "+6/+5", "above_valence_band_eV": 1.88, "below_conduction_band_eV": 4.21}, {"charges": "+5/+4", "above_valence_band_eV": 1.99, "below_conduction_band_eV": 4.09}, {"charges": "+4/+3", "above_valence_band_eV": 2.56, "below_conduction_band_eV": 3.52}, {"charges": "+3/+2", "above_valence_band_eV": 2.8, "below_conduction_band_eV": 3.28}, {"charges": "+2/+1", "above_valence_band_eV": 3.67, "below_conduction_band_eV": 2.42}, {"charges": "+1/0", "above_valence_band_eV": 4.27, "below_conduction_band_eV": 1.81}], "formation_energy_with_fermi_level_at_valence_band_top_eV": {"+6": -8.83, "+5": -6.95, "+4": -4.96, "+3": -2.4, "+2": 0.41, "+1": 4.07, "0": 8.35}, "formation_energy_with_fermi_level_in_mid_gap_eV": 6.49, "growth_for_these_energies": {"favours_the_defect": "most", "chemical_potentials_from_elements_at_0_K_eV": {"W": 0.0}, "in_equilibrium_with": ["elemental W"]}, "unpaired_electrons": {"+6": 0, "+5": 1, "+4": 2, "+3": 3, "+2": 0, "+1": 1, "0": 0}, "capture_of_a_carrier": {"charge_before": 4, "captures": "electron", "zero_phonon_line_eV": 3.52, "relaxation_energy_eV": 1.0, "mean_phonon_energy_meV": 75, "huang_rhys_factor": 13.4, "classical_barrier_to_nonradiative_capture_eV": 1.58, "emission_peak_if_radiative_eV": 2.52, "emission_width_at_300_K_eV": 0.68}}, "bader_charges": {"method": "Bader's partition of r²SCAN's density in our DFT code, on VASP's structures and spins, in units of e. They are usually much smaller than formal charges.", "by_the_cell's_charge": {"+6": {"guest": 3.12, "nearest_neighbours": [{"element": "O", "count": 6, "mean_charge": -1.23, "in_the_perfect_crystal": -1.37}]}, "+5": {"guest": 2.71, "nearest_neighbours": [{"element": "O", "count": 6, "mean_charge": -1.27, "in_the_perfect_crystal": -1.37}]}, "+4": {"guest": 2.34, "nearest_neighbours": [{"element": "O", "count": 6, "mean_charge": -1.31, "in_the_perfect_crystal": -1.37}]}, "+3": {"guest": 1.96, "nearest_neighbours": [{"element": "O", "count": 6, "mean_charge": -1.33, "in_the_perfect_crystal": -1.37}]}, "+2": {"guest": 1.56, "nearest_neighbours": [{"element": "O", "count": 7, "mean_charge": -1.34, "in_the_perfect_crystal": -1.37}]}, "+1": {"guest": 1.25, "nearest_neighbours": [{"element": "O", "count": 6, "mean_charge": -1.34, "in_the_perfect_crystal": -1.37}]}, "0": {"guest": 0.94, "nearest_neighbours": [{"element": "O", "count": 6, "mean_charge": -1.35, "in_the_perfect_crystal": -1.37}]}}}, "second_code": {"method": "Our DFT code repeated the stable states in r²SCAN as single points on VASP's structures and spins, with its own PAW files and its own energies of the elements. It then searched each for a lower electronic state, with the spin free and the atoms held. The structures, the band edges, any change in a larger supercell and any hydrogen-like estimate are taken from the first calculation, so those aren't checked.", "levels_above_valence_band": {"(+6/+5)": {"VASP_eV": 1.88, "dft_eV": 1.96, "difference_as_percent_of_the_gap": 1.3}, "(+5/+4)": {"VASP_eV": 1.99, "dft_eV": 2.12, "difference_as_percent_of_the_gap": 2.2}, "(+4/+3)": {"VASP_eV": 2.56, "dft_eV": 2.69, "difference_as_percent_of_the_gap": 2.0}, "(+3/+2)": {"VASP_eV": 2.8, "dft_eV": 2.71, "difference_as_percent_of_the_gap": -1.5}, "(+2/+1)": {"VASP_eV": 3.67, "dft_eV": 3.78, "difference_as_percent_of_the_gap": 1.9}, "(+1/0)": {"VASP_eV": 4.27, "dft_eV": 4.34, "difference_as_percent_of_the_gap": 1.1}}, "formation_energy_from_the_elements_in_mid_gap": {"VASP_eV": 6.41, "dft_eV": 6.49, "difference_as_percent": 1.3}, "search_by_charge": {"+6": "It found no state more than 0.05 eV lower.", "+5": "It found no state more than 0.05 eV lower.", "+4": "It found no state more than 0.05 eV lower.", "+3": "It found no state more than 0.05 eV lower.", "+2": "It found no state more than 0.05 eV lower.", "+1": "It found no state more than 0.05 eV lower.", "0": "It found no state more than 0.05 eV lower."}}, "g0w0": {"method": "Our DFT code ran G₀W₀ from r²SCAN, without spin–orbit coupling, on the host's own cell, with a k-mesh of 3×3×3, and on the defect's closed shells, with the supercell's 96 sites and one k-point. A closed shell's quasiparticle gives the level with the atoms held, and our own code corrects that for the cell's size, taking its charge as a point. VASP's energy of the relaxation that follows is added where an electron leaves, and subtracted where one arrives. A level that takes several electrons at once is the mean of its steps. These levels weren't converged in the cell's size or checked against measurements, and a d or f level can depend strongly on the functional from which G₀W₀ starts.", "host's_gap_eV": 6.45, "levels": {"(+6/+5)": {"r²SCAN's_level_as_percent_of_HSE06's_gap": 31, "G₀W₀'s_level_above_its_valence_band_eV": 1.98, "as_percent_of_its_gap": 31, "steps": [{"from_charge": 6, "to_charge": 5, "G₀W₀'s_level_with_the_atoms_held_eV": 3.36, "r²SCAN's_relaxation_energy_eV": 1.05, "change_in_a_larger_supercell_eV": -0.33}]}, "(+2/+1)": {"r²SCAN's_level_as_percent_of_HSE06's_gap": 60, "G₀W₀'s_level_above_its_valence_band_eV": 3.82, "as_percent_of_its_gap": 59, "steps": [{"from_charge": 2, "to_charge": 1, "G₀W₀'s_level_with_the_atoms_held_eV": 5.18, "r²SCAN's_relaxation_energy_eV": 1.38, "change_in_a_larger_supercell_eV": 0.02}]}, "(+1/0)": {"r²SCAN's_level_as_percent_of_HSE06's_gap": 70, "G₀W₀'s_level_above_its_valence_band_eV": 4.4, "as_percent_of_its_gap": 68, "steps": [{"from_charge": 0, "to_charge": 1, "G₀W₀'s_level_with_the_atoms_held_eV": 3.7, "r²SCAN's_relaxation_energy_eV": 0.73, "change_in_a_larger_supercell_eV": -0.02}]}}}}, "HSE06": {"method": {"name": "HSE06 supercell at one k-point, with the atoms relaxed from where r²SCAN left them after a search in PBEsol, and from the structures that were supplied afterwards, and corrected for its size, with r²SCAN's changes of energy in a larger supercell of 192 atoms", "program": "Our DFT code, after the semilocal runs in VASP 6.6.1, with our own scripts for the search, the relaxations and the size correction", "known_error": "As it's run here, against 9 measured levels of interstitials (all in Si or Ge), this method was 0.13 eV off on average, or 12% of the gap (28% at worst), where guessing mid-gap is 26% off. Any that it didn't find in the gap (2) count as at its edge. That missed our pass mark, since it lacked over a fifth of the levels. It gave no value for 1 more. As it's run here, against 33 measured levels of 4d and 5d metals on a site (21 in Si or Ge), this method was 0.12 eV off on average, or 10% of the gap (32% at worst), and mostly too high, where guessing mid-gap is 26% off. Any that it didn't find in the gap (6) count as at its edge. That passed our mark. The tests of the method as it's run here weren't blind: the calculation, and our rules for which values count, were refined after results on those cases had been seen, though nothing was fitted to them."}, "values": {"host_band_gap_eV": 6.09, "stable_charges": [6, 5, 4, 3, 2, 1, 0], "further_charges_may_be_stable": true, "transition_levels": [{"charges": "+6/+5", "above_valence_band_eV": 1.95, "below_conduction_band_eV": 4.15}, {"charges": "+5/+4", "above_valence_band_eV": 2.04, "below_conduction_band_eV": 4.05}, {"charges": "+4/+3", "above_valence_band_eV": 2.72, "below_conduction_band_eV": 3.37}, {"charges": "+3/+2", "above_valence_band_eV": 2.81, "below_conduction_band_eV": 3.28}, {"charges": "+2/+1", "above_valence_band_eV": 3.86, "below_conduction_band_eV": 2.23}, {"charges": "+1/0", "above_valence_band_eV": 4.44, "below_conduction_band_eV": 1.65}], "capture_of_a_carrier": {"charge_before": 4, "captures": "electron", "zero_phonon_line_eV": 3.37, "relaxation_energy_eV": 1.01, "mean_phonon_energy_meV": 78, "huang_rhys_factor": 13.0, "classical_barrier_to_nonradiative_capture_eV": 1.39, "emission_peak_if_radiative_eV": 2.37, "emission_width_at_300_K_eV": 0.69}}}, "DD-RSH-CAM": {"method": {"name": "DD-RSH-CAM supercell at one k-point, with the atoms relaxed from where r²SCAN left them after a search in PBEsol, and from the structures that were supplied afterwards, and corrected for its size, with r²SCAN's changes of energy in a larger supercell of 192 atoms", "program": "Our DFT code, after the semilocal runs in VASP 6.6.1, with our own scripts for the search, the relaxations and the size correction", "known_error": "As it's run here, against 9 measured levels of interstitials (all in Si or Ge), this method was 0.23 eV off on average, or 20% of the gap (54% at worst), and mostly too high, where guessing mid-gap is 26% off. Any that it didn't find in the gap (2) count as at its edge. That missed our pass mark, since it lacked over a fifth of the levels. It gave no value for 1 more. As it's run here, against 31 measured levels of 4d and 5d metals on a site (21 in Si or Ge), this method was 0.17 eV off on average, or 13% of the gap (32% at worst), and mostly too high, where guessing mid-gap is 25% off. Any that it didn't find in the gap (6) count as at its edge. That passed our mark. It gave no value for 2 more. The tests of the method as it's run here weren't blind: the calculation, and our rules for which values count, were refined after results on those cases had been seen, though nothing was fitted to them."}, "values": {"host_band_gap_eV": 7.12, "stable_charges": [6, 5, 4, 3, 2, 1, 0], "further_charges_may_be_stable": true, "transition_levels": [{"charges": "+6/+5", "above_valence_band_eV": 2.45, "below_conduction_band_eV": 4.67}, {"charges": "+5/+4", "above_valence_band_eV": 2.66, "below_conduction_band_eV": 4.47}, {"charges": "+4/+3", "above_valence_band_eV": 3.25, "below_conduction_band_eV": 3.88}, {"charges": "+3/+2", "above_valence_band_eV": 3.69, "below_conduction_band_eV": 3.43}, {"charges": "+2/+1", "above_valence_band_eV": 4.48, "below_conduction_band_eV": 2.64}, {"charges": "+1/0", "above_valence_band_eV": 5.14, "below_conduction_band_eV": 1.98}], "capture_of_a_carrier": {"charge_before": 4, "captures": "electron", "zero_phonon_line_eV": 3.88, "relaxation_energy_eV": 1.02, "mean_phonon_energy_meV": 77, "huang_rhys_factor": 13.1, "classical_barrier_to_nonradiative_capture_eV": 2.02, "emission_peak_if_radiative_eV": 2.86, "emission_width_at_300_K_eV": 0.69}}}}, "agreement": "The functionals r²SCAN, HSE06 and DD-RSH-CAM agree that this defect can turn positive (a donor level), and that it is stable at a charge of +6, +5, +4, +3, +2, +1 and 0. A level counts here however deep it is, and needn't dope the crystal. Further charges may be stable in each. Of the levels that can be compared, (+3/+2) differs most: r²SCAN, HSE06 and DD-RSH-CAM put it 46%, 46% and 52% of the way up their gaps, and differ by 6% of the gap. These results aren't independent: they share the structures that were supplied, the hybrids otherwise start from r²SCAN's structures and spins, or from each other's, and try no other charge, and r²SCAN takes HSE06's band edges.", "formation_energy_from_the_elements_in_mid_gap": {"about": "The guest comes from its element at 0 K, and any atom that it replaces returns to its own, so no compound limits their chemical potentials. The Fermi level is in the middle of HSE06's gap, and each method has its own lowest charge there. The elements have r²SCAN's structures and magnetic orders in each method, but for weak moments and moves worth under 0.05 eV, and any change that r²SCAN found in a larger supercell is added in each. Unless it's noted otherwise, the r²SCAN and rev-vdW-DF2 values are VASP's, shifted by our DFT code's difference from it on single points in r²SCAN. The HSE06 value comes from the same code and supercells as its levels, with no dispersion forces. The rev-vdW-DF2 value comes from single points in VASP on r²SCAN's structures and spins, at each charge within 0.5 eV of the lowest in r²SCAN. HSE06's and rev-vdW-DF2's formation energies haven't been checked against measurements. HSE06's value rests on elemental W, and a hybrid is poorly suited to a metal with partly filled d bands.", "r²SCAN": {"program": "VASP, shifted towards our DFT code", "charge": 2, "energy_eV": 6.49}, "HSE06": {"program": "our DFT code", "charge": 2, "energy_eV": 6.39, "by_charge_with_fermi_level_at_valence_band_top_eV": {"+6": -9.22, "+5": -7.27, "+4": -5.23, "+3": -2.51, "+2": 0.3, "+1": 4.16, "0": 8.61}}, "rev-vdW-DF2": {"program": "VASP, shifted towards our DFT code", "charge": 2, "energy_eV": 6.42}, "agreement": {"on_the_sign": "they agree", "spread_eV": 0.1, "spread_as_percent_of_the_mean_size": 2}}, "explaining_quantities": {"about": "These are for the first supercell, and the charges that came out stable, except those whose energy is only an estimate. Each functional relaxes from the last one's structure, and stops once it's predicted to gain under 8 meV more (16 in r²SCAN, after its first step), so distances may be a few hundredths of an Å off its own minimum, or still the last one's. One k-point can split bonds that should be equal, by as much as 6% for a soft centre in a narrow gap, and so a splitting of that size doesn't show a real distortion. A guest's move off its site may be false too. Orbitals are Kohn–Sham ones at the supercell's one k-point, which misses the band edges, and count from that functional's own valence-band top with no correction for the cell's charge, so they aren't transition levels. The nearest atoms needn't all be bonded.", "host_band_edges_on_r²SCAN's_structure_with_the_mean_potentials_aligned": {"r²SCAN": {"valence_band_top_eV": 0.0, "conduction_band_bottom_eV": 4.9}, "HSE06": {"valence_band_top_eV": -0.73, "conduction_band_bottom_eV": 5.36}}, "host_static_permittivity_in_r²SCAN_principal_values": [19.2, 22.0, 23.7], "r²SCAN": {"moments_and_shares": "within VASP's atomic spheres", "by_charge": {"+6": {"nearest_atoms_Å": {"O": [1.83, 1.85, 1.88, 1.91, 2.02, 2.03]}, "largest_move_of_a_host_atom_Å": 1.92, "the_cell's_moment_μB": 0, "highest_filled_orbital": {"eV": -0.08, "percent_on_the_guest": 0}, "lowest_empty_orbital": {"eV": 2.74, "percent_on_the_guest": 62}}, "+5": {"nearest_atoms_Å": {"O": [1.86, 1.94, 1.94, 1.96, 1.97, 2.01]}, "largest_move_of_a_host_atom_Å": 0.88, "the_cell's_moment_μB": 1, "moment_on_the_guest_μB": 0.64, "highest_filled_orbital": {"eV": 1.65, "percent_on_the_guest": 55}, "lowest_empty_orbital": {"eV": 2.65, "percent_on_the_guest": 66}}, "+4": {"nearest_atoms_Å": {"O": [1.93, 1.98, 1.99, 1.99, 2.03, 2.05]}, "largest_move_of_a_host_atom_Å": 0.77, "the_cell's_moment_μB": 2, "moment_on_the_guest_μB": 1.35, "highest_filled_orbital": {"eV": 1.92, "percent_on_the_guest": 65}, "lowest_empty_orbital": {"eV": 2.9, "percent_on_the_guest": 65}}, "+3": {"nearest_atoms_Å": {"O": [2.02, 2.03, 2.04, 2.04, 2.07, 2.09]}, "largest_move_of_a_host_atom_Å": 0.7, "the_cell's_moment_μB": 3, "moment_on_the_guest_μB": 2.03, "highest_filled_orbital": {"eV": 2.22, "percent_on_the_guest": 64}, "lowest_empty_orbital": {"eV": 3.35, "percent_on_the_guest": 53}}, "+2": {"nearest_atoms_Å": {"O": [2.04, 2.06, 2.12, 2.14, 2.19, 2.26, 2.36]}, "largest_move_of_a_host_atom_Å": 0.54, "the_cell's_moment_μB": 0, "highest_filled_orbital": {"eV": 1.82, "percent_on_the_guest": 56}, "lowest_empty_orbital": {"eV": 4.1, "percent_on_the_guest": 55}}, "+1": {"nearest_atoms_Å": {"O": [2.08, 2.09, 2.11, 2.13, 2.16, 2.23]}, "largest_move_of_a_host_atom_Å": 0.4, "the_cell's_moment_μB": 1, "moment_on_the_guest_μB": 0.71, "highest_filled_orbital": {"eV": 2.81, "percent_on_the_guest": 65}, "lowest_empty_orbital": {"eV": 3.99, "percent_on_the_guest": 52}}, "0": {"nearest_atoms_Å": {"O": [2.1, 2.14, 2.15, 2.15, 2.19, 2.27], "Hf": [2.56]}, "largest_move_of_a_host_atom_Å": 0.48, "the_cell's_moment_μB": 0, "highest_filled_orbital": {"eV": 3.29, "percent_on_the_guest": 58}, "lowest_empty_orbital": {"eV": 4.95, "percent_on_the_guest": 1}}}}, "HSE06": {"moments_and_shares": "Hirshfeld's and Voronoi's, in our DFT code", "by_charge": {"+6": {"nearest_atoms_Å": {"O": [1.81, 1.83, 1.87, 1.9, 2.0, 2.01]}, "largest_move_of_a_host_atom_Å": 1.92, "the_cell's_moment_μB": 0, "highest_filled_orbital": {"eV": -0.07, "percent_on_the_guest": 0}, "lowest_empty_orbital": {"eV": 4.09, "percent_on_the_guest": 47}}, "+5": {"nearest_atoms_Å": {"O": [1.85, 1.93, 1.93, 1.95, 1.97, 1.99]}, "largest_move_of_a_host_atom_Å": 0.89, "the_cell's_moment_μB": 1, "moment_on_the_guest_μB": 0.58, "highest_filled_orbital": {"eV": 1.86, "percent_on_the_guest": 44}, "lowest_empty_orbital": {"eV": 3.9, "percent_on_the_guest": 50}}, "+4": {"nearest_atoms_Å": {"O": [1.92, 1.97, 1.97, 1.97, 2.02, 2.03]}, "largest_move_of_a_host_atom_Å": 0.78, "the_cell's_moment_μB": 2, "moment_on_the_guest_μB": 1.19, "highest_filled_orbital": {"eV": 2.18, "percent_on_the_guest": 50}, "lowest_empty_orbital": {"eV": 4.25, "percent_on_the_guest": 48}}, "+3": {"nearest_atoms_Å": {"O": [2.02, 2.02, 2.02, 2.03, 2.06, 2.08]}, "largest_move_of_a_host_atom_Å": 0.72, "the_cell's_moment_μB": 3, "moment_on_the_guest_μB": 1.79, "highest_filled_orbital": {"eV": 2.55, "percent_on_the_guest": 50}, "lowest_empty_orbital": {"eV": 4.64, "percent_on_the_guest": 37}}, "+2": {"nearest_atoms_Å": {"O": [2.03, 2.05, 2.1, 2.12, 2.18, 2.24, 2.35]}, "largest_move_of_a_host_atom_Å": 0.54, "the_cell's_moment_μB": 0, "highest_filled_orbital": {"eV": 2.29, "percent_on_the_guest": 45}, "lowest_empty_orbital": {"eV": 5.44, "percent_on_the_guest": 36}}, "+1": {"nearest_atoms_Å": {"O": [2.07, 2.08, 2.09, 2.12, 2.15, 2.22]}, "largest_move_of_a_host_atom_Å": 0.39, "the_cell's_moment_μB": 1, "moment_on_the_guest_μB": 0.62, "highest_filled_orbital": {"eV": 3.26, "percent_on_the_guest": 52}, "lowest_empty_orbital": {"eV": 5.29, "percent_on_the_guest": 35}}, "0": {"nearest_atoms_Å": {"O": [2.08, 2.13, 2.13, 2.14, 2.18, 2.25], "Hf": [2.56]}, "largest_move_of_a_host_atom_Å": 0.48, "the_cell's_moment_μB": 0, "highest_filled_orbital": {"eV": 3.8, "percent_on_the_guest": 46}, "lowest_empty_orbital": {"eV": 6.12, "percent_on_the_guest": 1}}}}, "DD-RSH-CAM": {"moments_and_shares": "Hirshfeld's and Voronoi's, in our DFT code", "by_charge": {"+6": {"nearest_atoms_Å": {"O": [1.81, 1.82, 1.86, 1.89, 2.0, 2.01]}, "largest_move_of_a_host_atom_Å": 1.91, "the_cell's_moment_μB": 0, "highest_filled_orbital": {"eV": -0.07, "percent_on_the_guest": 0}, "lowest_empty_orbital": {"eV": 5.07, "percent_on_the_guest": 47}}, "+5": {"nearest_atoms_Å": {"O": [1.84, 1.92, 1.93, 1.94, 1.95, 1.98]}, "largest_move_of_a_host_atom_Å": 0.88, "the_cell's_moment_μB": 1, "moment_on_the_guest_μB": 0.6, "highest_filled_orbital": {"eV": 1.97, "percent_on_the_guest": 45}, "lowest_empty_orbital": {"eV": 4.96, "percent_on_the_guest": 50}}, "+4": {"nearest_atoms_Å": {"O": [1.93, 1.97, 1.97, 1.97, 2.01, 2.04]}, "largest_move_of_a_host_atom_Å": 0.77, "the_cell's_moment_μB": 2, "moment_on_the_guest_μB": 1.24, "highest_filled_orbital": {"eV": 2.22, "percent_on_the_guest": 52}, "lowest_empty_orbital": {"eV": 5.17, "percent_on_the_guest": 48}}, "+3": {"nearest_atoms_Å": {"O": [2.01, 2.02, 2.03, 2.03, 2.05, 2.07]}, "largest_move_of_a_host_atom_Å": 0.71, "the_cell's_moment_μB": 3, "moment_on_the_guest_μB": 1.85, "highest_filled_orbital": {"eV": 2.66, "percent_on_the_guest": 51}, "lowest_empty_orbital": {"eV": 5.75, "percent_on_the_guest": 35}}, "+2": {"nearest_atoms_Å": {"O": [2.03, 2.05, 2.1, 2.12, 2.16, 2.23, 2.34]}, "largest_move_of_a_host_atom_Å": 0.51, "the_cell's_moment_μB": 0, "highest_filled_orbital": {"eV": 2.51, "percent_on_the_guest": 46}, "lowest_empty_orbital": {"eV": 6.51, "percent_on_the_guest": 34}}, "+1": {"nearest_atoms_Å": {"O": [2.08, 2.08, 2.1, 2.12, 2.15, 2.22], "Hf": [2.58]}, "largest_move_of_a_host_atom_Å": 0.39, "the_cell's_moment_μB": 1, "moment_on_the_guest_μB": 0.65, "highest_filled_orbital": {"eV": 3.36, "percent_on_the_guest": 53}, "lowest_empty_orbital": {"eV": 6.28, "percent_on_the_guest": 35}}, "0": {"nearest_atoms_Å": {"O": [2.09, 2.13, 2.14, 2.15, 2.17, 2.26], "Hf": [2.53]}, "largest_move_of_a_host_atom_Å": 0.46, "the_cell's_moment_μB": 0, "highest_filled_orbital": {"eV": 4.08, "percent_on_the_guest": 48}, "lowest_empty_orbital": {"eV": 7.16, "percent_on_the_guest": 1}}}}}, "structure": {"host": {"relaxed_in": "r²SCAN", "relaxed_by": "our DFT code", "cell": {"a": 5.246, "b": 5.03, "c": 5.059}, "sites": [["Hf", "4a", 0.0325, 0.2329, 0], ["O", "4a", 0.1329, 0.4299, 0.3604], ["O", "4a", 0.2322, 0.9611, 0.75]], "starting_structure": "a calculated one from the Materials Project"}, "defect_in_r²SCAN": {"supercell_vectors_Å": [[10.492, 0.0, 0.0], [5.246, -10.06, 0.0], [5.246, 0.0, -10.118]], "the_16_nearest_atoms_from_the_guest_by_charge_Å": {"+6": [["O", 1.14, 1.01, -1.02], ["O", 1.16, -1.01, 1.02], ["O", -0.02, -1.26, -1.4], ["O", -0.16, 1.07, 1.58], ["O", -1.48, -1.1, 0.84], ["O", -1.38, 1.22, -0.86], ["Hf", -2.83, 0.07, -0.1], ["Hf", 1.63, 0.25, 2.71], ["Hf", 1.4, -0.11, -2.87], ["O", 2.37, 1.62, 1.45], ["O", 2.63, -1.14, -1.51], ["Hf", 2.02, -2.57, -0.12], ["Hf", 1.85, 2.8, -0.21], ["O", -2.84, -1.26, -1.57], ["O", -0.39, 0.87, -3.42], ["O", -2.94, 1.54, 1.36]], "+5": [["O", -0.05, -1.2, -1.42], ["O", -1.14, -1.22, 0.98], ["O", 0.17, 1.36, 1.37], ["O", -1.11, 1.38, -0.84], ["O", 1.41, -1.02, 0.92], ["O", 1.49, 0.95, -0.95], ["Hf", -2.7, -0.08, 0.05], ["Hf", 0.83, 2.82, -0.21], ["Hf", 0.85, -2.84, -0.02], ["Hf", 1.13, 0.13, 2.8], ["Hf", 1.24, -0.17, -2.87], ["O", 2.42, -1.41, -1.47], ["O", -2.6, 1.02, 1.77], ["Hf", 3.34, -0.1, -0.13], ["O", 2.75, 0.95, 1.68], ["O", -2.93, -1.48, -1.41]], "+4": [["O", 1.12, -1.28, 0.92], ["O", 0.12, -1.25, -1.53], ["O", -0.14, 1.41, 1.39], ["O", -1.46, 0.92, -1.0], ["O", 1.1, 1.47, -0.88], ["O", -1.46, -1.13, 0.91], ["Hf", 2.64, -0.09, -0.04], ["Hf", -0.76, -2.78, -0.18], ["Hf", -1.13, 0.05, 2.68], ["Hf", -0.75, 2.8, -0.28], ["Hf", -1.16, -0.22, -2.91], ["O", -2.36, -1.48, -1.51], ["O", 2.6, 0.96, 1.72], ["O", -2.75, 0.89, 1.62], ["Hf", -3.31, -0.14, -0.2], ["O", 2.99, -1.53, -1.47]], "+3": [["O", 1.15, -1.4, 0.9], ["O", 0.16, -1.32, -1.54], ["O", -1.48, 0.96, -1.02], ["O", 1.16, 1.44, -0.87], ["O", -1.45, -1.17, 0.9], ["O", -0.1, 1.48, 1.48], ["Hf", 2.61, -0.13, 0.0], ["Hf", -1.06, 0.01, 2.64], ["Hf", -0.68, 2.75, -0.23], ["Hf", -0.61, -2.79, -0.13], ["Hf", -1.09, -0.23, -2.87], ["O", -2.34, -1.44, -1.51], ["O", -2.7, 0.88, 1.63], ["Hf", -3.27, -0.15, -0.19], ["O", 2.65, 0.92, 1.75], ["O", 3.04, -1.55, -1.45]], "+2": [["O", -1.15, 1.22, -1.17], ["O", 1.06, -1.15, -1.35], ["O", 0.51, 1.43, 1.48], ["O", 1.34, -1.21, 1.15], ["O", -1.22, -1.4, 1.15], ["O", 1.5, 1.41, -0.92], ["O", -1.47, -1.29, -1.32], ["Hf", 0.04, -2.67, -0.06], ["Hf", -0.36, -0.14, 2.65], ["O", -2.05, 0.92, 1.61], ["Hf", -0.07, 2.76, -0.19], ["Hf", -2.76, -0.07, -0.1], ["Hf", 2.76, -0.18, -0.12], ["Hf", -0.41, -0.09, -2.8], ["O", 3.18, 0.88, 1.63], ["O", 0.56, 1.53, -3.5]], "+1": [["O", -1.33, 1.02, -1.23], ["O", 1.22, -1.42, 0.93], ["O", 0.56, -1.32, -1.55], ["O", 0.17, 1.46, 1.55], ["O", 1.36, 1.4, -0.93], ["O", -1.42, -1.42, 0.99], ["Hf", 2.59, -0.22, -0.14], ["Hf", -0.78, -0.16, 2.54], ["Hf", -0.37, 2.64, -0.25], ["Hf", -0.29, -2.75, -0.19], ["O", -1.99, -1.52, -1.51], ["Hf", -2.96, -0.2, -0.2], ["Hf", -0.75, -0.24, -2.87], ["O", -2.45, 0.81, 1.62], ["O", 2.88, 0.81, 1.62], ["O", 0.67, -1.26, 3.54]], "0": [["O", 1.19, -1.44, 0.96], ["O", -1.37, 1.07, -1.26], ["O", 0.5, -1.39, -1.56], ["O", 1.35, 1.41, -0.9], ["O", 0.18, 1.47, 1.61], ["O", -1.44, -1.42, 1.02], ["Hf", 2.55, -0.2, -0.07], ["Hf", -0.43, 2.6, -0.17], ["Hf", -0.82, -0.13, 2.54], ["Hf", -0.35, -2.75, -0.17], ["Hf", -0.79, -0.25, -2.78], ["Hf", -2.92, -0.2, -0.14], ["O", -2.06, -1.57, -1.47], ["O", -2.52, 0.8, 1.72], ["O", 2.85, 0.81, 1.69], ["O", 0.19, 1.4, -3.5]]}}}, "notes": {"on all the methods": ["Charges from +6 to 0 were calculated, in a supercell of 96 atoms whose images lie 10.5 Å apart. There, at one mean-value k-point, away from Γ, VASP relaxed 123 defect structures with PBEsol, and then, with r²SCAN, the best at each charge that the defect held. A relaxation stops, often at its first step in the second functional, once it is predicted to gain under 4 meV more in the first or 8 meV in the second (16 after its first step), and that gain is counted. One that runs out of steps may have up to 50 meV left. The size correction (after Kumagai and Oba) uses a static permittivity of 19 to 24 by axis. Of the structures in PBEsol, 76 began from random places, at charges of +6, +5, +4, +3, +2, +1 and 0. Where PBEsol left other forms near the best there, the lowest few were relaxed in r²SCAN too. Last, seven in PBEsol began from the best structure of a nearby charge. That stage found no clearly lower state that is counted. Since the first supercell's size can decide between close structures, four more of them, at charges of +6 and +5, were relaxed in r²SCAN in a larger one too. No clearly lower state came of that. After all that, one more structure was supplied, since other runs of ours suggested a lower state or a further stable charge. At +6 there was one that we had reached by relaxations, at this charge or others, from a structure that a separate search of ours by DFT had found for the same defect in another supercell. That one was relaxed in r²SCAN in the first supercell and, if it was sound there, in the larger one, which decides. That lowered r²SCAN's own state by 0.44 eV at +6. Each form that we had reached so was also tried in PBEsol at any nearby charge where it seemed promising, and only the best were supplied.", "But for what was supplied, only its likeliest places and some random ones were calculated, so a lower one may have been missed.", "A guest that takes a host atom's site, and leaves that atom between the others, can count as this defect too, but the search often misses such forms. The values aren't compared with those of the two as separate defects, which may cost less.", "Only the nearest neighbours are listed, so longer bonds may be left out.", "Every value leaves out spin–orbit coupling, which in r²SCAN narrows the host's gap by 0.05 eV (1%). It is strong in the 5d shell of W, so any level or spin that involves that shell is less sure.", "The host was relaxed with its symmetry kept. On a coarser k-mesh that both codes took, VASP's gap with the supercell's PAW files differs from our DFT code's in HSE06 by −0.092 eV (−1.5%), and in DD-RSH-CAM by −0.169 eV (−2.4%). The conduction-band bottom is set by our DFT code's gap, so depths below it from VASP's cells would change by as much against VASP's own.", "DD-RSH-CAM's share of exact exchange comes from the electronic permittivity in r²SCAN, and wasn't made self-consistent. Fitted to the screening in the random-phase approximation on r²SCAN's bands, its inverse range is 1.53 Å⁻¹.", "The search can still miss a lower structure. In 91 settled defects of a random sample, twelve further random starting structures at each charge that they held lowered the least energy at some Fermi level by over 0.1 eV in 11, in r²SCAN's first supercell. The median of those falls was 0.4 eV (17% of the gap), and the largest 1.9 eV. Counting unstable charges too, 27 of 424 states fell by over 0.1 eV. This record's values include no such further random structures.", "To scale any error here, 0.1 eV is 1.6% of this crystal's gap in HSE06. The tests and other runs of ours that the methods' notes cite mostly used earlier builds of the programs."], "on r²SCAN": ["Aligned by the mean electrostatic potential, HSE06's valence-band top lies 0.73 eV below r²SCAN's, and its conduction-band bottom 0.46 eV above r²SCAN's, whose gap is 4.90 eV with the supercell's settings. Unless it is said below, a deep level stays put while those edges move, so its depth changes by that edge's shift.", "With r²SCAN, VASP also relaxed the states that are stable or nearly so in a larger supercell, of 192 atoms whose images lie 14.3 Å apart, and corrected them likewise. That changed their energies by +1.26 eV at +6, +0.93 eV at +5, +0.60 eV at +4, +0.43 eV at +3, −0.02 eV at +2, 0.00 eV at +1 and −0.02 eV at 0. The results include those changes, while the structures and the relaxation that follows a capture are the first cell's. Any other charge takes the change of the nearest one that was repeated. Counting from the valence-band top, the first cell alone gave (+6/+5) at 2.21 eV; (+5/+4) at 2.32 eV; (+4/+3) at 2.74 eV; (+3/+2) at 3.25 eV; (+2/+1) at 3.64 eV; (+1/0) at 4.30 eV. A still larger cell might move (+6/+5), (+5/+4), (+4/+3), (+3/+2) and the formation energy by up to as much again, either way.", "At a charge of +4, with two unpaired electrons and 71% of the atoms' spin on one W, it has 6 O at 1.93 to 2.05 Å, and 4 O atoms have moved 0.6 to 0.8 Å off their sites. At a charge of +3, with three unpaired electrons and 71% of the atoms' spin on one W, it has 6 O at 2.02 to 2.09 Å, and 4 O atoms have moved 0.6 to 0.7 Å off their sites. At a charge of +5, with one unpaired electron and 65% of the atoms' spin on one W, it has 6 O at 1.86 to 2.01 Å, and 4 O atoms have moved 0.7 to 0.9 Å off their sites. At a charge of +2, it has 7 O at 2.04 to 2.36 Å. At a charge of +6, it has 6 O at 1.83 to 2.03 Å, and one Hf atom has moved 1.9 Å away from it.", "At a charge of +4 the defect can capture an electron from the conduction-band bottom, which frees 3.52 eV. The atoms then move, by 3.2 amu^½ Å in mass-weighted distance, and give 1.00 eV to phonons, so the emission peaks at 2.52 eV. Of that relaxation, 0.32 eV is the correction for the cell's size, mostly for the ions' polarisation beyond it. The motion and its forces are only those within the cell. By the forces that set off that motion, the phonons' mean energy is 75 meV, and so the Huang–Rhys factor is 13. That makes the band 0.65 eV wide at half its height in the cold, and 0.68 eV at 300 K. The two states' parabolas cross 1.6 eV up, which is the classical barrier to capture without light. Any error in HSE06's gap passes into these energies. Stiff modes rule the phonons' mean energy, so the Huang–Rhys factor is a lower bound. This isn't the light of a transition within W's own d or f shells, which wasn't calculated. The electron is taken from its band's edge, though by this method it first traps itself in this crystal, by 0.36 eV, which would lower the zero-phonon line by as much. In our tests of an earlier version of this method in GaN, emission peaks were 0.15 to 0.9 eV too low, or 4 to 26% of its gap.", "Where W has a partly filled d or f shell, its levels are less sure, since r²SCAN misplaces such a shell. No run was made at a negative charge, since the search stops where PBEsol shows no level of the defect's own for more electrons, so such a state isn't ruled out. At a charge of +6 the correction for the cell's size is 3.4 eV. It takes the charge as a point, and hasn't been tested here at so high a charge, so what rests on that state is less sure than usual.", "With the Fermi level less than 1.47 eV above the valence-band top its energy is below zero, so it would form until it had pushed the Fermi level back.", "The size correction reaches 3.4 eV in the first supercell, so the energy at a charge of +6, +5 and +4 is less sure. The charges +5 and +3 are stable by 0.12 eV at most, which is within this method's error, so they may not all be stable. Its structure at a charge of +1 and 0 isn't described here, and may differ by bonds that are broken or made. HSE06 often makes so wide a gap too narrow, by a few tenths of an eV or, in the widest, by over 2 eV, so levels may lie further from one edge or both than is given, and one just inside the true gap may be missed. The edges' error also passes into the formation energies of charged states, and of those with a shallow or localised carrier.", "The chemical potentials rest on energies at 0 K in r²SCAN, by our DFT code, of the elements, the host and any competing phases, each relaxed within its symmetry and searched for lower magnetic states in small cells. Those phases were picked from lists of known and predicted crystals by earlier calculations and learned potentials' estimates, so one may have been missed. Unmeasured cells that seem to be only the host with a little of the guest weren't counted."], "on HSE06": ["Our DFT code then relaxed the perfect cell and eight of the defect's structures in HSE06, on the same lattice. The perfect cell's atoms moved by up to 0.01 Å, which gained 0.01 eV, and the defect's structures were given the same moves beforehand. The valence-band top and the gap of 6.09 eV are HSE06's by our DFT code for the crystal's own cell, whose atoms were relaxed likewise, but on a k-mesh and with its symmetry kept. That widened the gap by 0.01 eV.", "At each structure's end our DFT code searched for a lower electronic state, with the net spin free. The atoms were held in that search, so it can miss a state that is lower only once they have moved. For the states that count it found none more than 0.03 eV lower.", "Last, this hybrid relaxed the defect straight from each supplied structure. At +6 that gave the state that counts, whose gain on relaxing is from there.", "With r²SCAN, VASP also relaxed the states that are stable or nearly so in a larger supercell, of 192 atoms whose images lie 14.3 Å apart, and corrected them likewise. That changed their energies by +1.26 eV at +6, +0.93 eV at +5, +0.60 eV at +4, +0.43 eV at +3, −0.02 eV at +2, 0.00 eV at +1 and −0.02 eV at 0. HSE06 wasn't run in that cell, and its energies at those charges are given the same changes. A still larger cell might move a level by up to as much again, either way. Any other charge takes the change of the nearest one that was repeated.", "As the Fermi level rises through the gap, the defect's charge goes from +6 to +5, then +4, then +3, then +2, then +1, then 0. (+6/+5) lies 1.95 eV above the valence-band top and 4.15 eV below the conduction-band bottom. (+5/+4) lies 2.04 eV above the valence-band top and 4.05 eV below the conduction-band bottom. (+4/+3) lies 2.72 eV above the valence-band top and 3.37 eV below the conduction-band bottom. (+3/+2) lies 2.81 eV above the valence-band top and 3.28 eV below the conduction-band bottom. (+2/+1) lies 3.86 eV above the valence-band top and 2.23 eV below the conduction-band bottom. (+1/0) lies 4.44 eV above the valence-band top and 1.65 eV below the conduction-band bottom. No negative state was found to be stable in the gap.", "Counting from the valence-band top, the study from r²SCAN's energies, in HSE06's gap of 6.08 eV on r²SCAN's structure, has (+6/+5) at 1.88 eV; (+5/+4) at 1.99 eV; (+4/+3) at 2.57 eV; (+3/+2) at 2.80 eV; (+2/+1) at 3.67 eV; (+1/0) at 4.27 eV.", "At a charge of +4, with two unpaired electrons and 60% of the atoms' spin on one W, it has 6 O at 1.92 to 2.03 Å, and 4 O atoms have moved 0.6 to 0.8 Å off their sites. At a charge of +5, with one unpaired electron and 57% of the atoms' spin on one W, it has 6 O at 1.85 to 1.99 Å, and 3 O atoms have moved 0.7 to 0.9 Å off their sites. At a charge of +3, with three unpaired electrons and 60% of the atoms' spin on one W, it has 6 O at 2.02 to 2.08 Å, and 4 O atoms have moved 0.6 to 0.7 Å off their sites. At a charge of +6, it has 6 O at 1.81 to 2.01 Å, and one Hf atom has moved 1.9 Å away from it. At a charge of +2, it has 7 O at 2.03 to 2.35 Å.", "The defect's own relaxation in HSE06 gained 0.04 eV at +6, 0.05 eV at +5, 0.04 eV at +4, 0.05 eV at +3, 0.03 eV at +2, 0.02 eV at +1 and 0.02 eV at 0.", "At a charge of +4 the defect can capture an electron from the conduction-band bottom, which frees 3.37 eV. The atoms then move, by 3.1 amu^½ Å in mass-weighted distance, and give 1.01 eV to phonons, so the emission peaks at 2.37 eV. Of that relaxation, 0.29 eV is the correction for the cell's size, mostly for the ions' polarisation beyond it. The motion and its forces are only those within the cell. By the forces that set off that motion, the phonons' mean energy is 78 meV, and so the Huang–Rhys factor is 13. That makes the band 0.66 eV wide at half its height in the cold, and 0.69 eV at 300 K. The two states' parabolas cross 1.4 eV up, which is the classical barrier to capture without light. Any error in HSE06's gap passes into these energies. Stiff modes rule the phonons' mean energy, so the Huang–Rhys factor is a lower bound. This isn't the light of a transition within W's own d or f shells, which wasn't calculated. This hybrid's light, as it's calculated here, wasn't checked against measurement.", "Where W has a partly filled d or f shell, its levels are less sure, since its starting structures and spins come mostly from semilocal functionals, and a hybrid too can misplace such a shell. No run was made at a negative charge, since the search stops where PBEsol shows no level of the defect's own for more electrons, so such a state isn't ruled out. At a charge of +6 the correction for the cell's size is 2.4 eV. It takes the charge as a point, and hasn't been tested here at so high a charge, so what rests on that state is less sure than usual.", "The charges +5 and +3 are stable by 0.05 eV at most, which is within this method's error, so they may not all be stable. HSE06 often makes so wide a gap too narrow, by a few tenths of an eV or, in the widest, by over 2 eV, so levels may lie further from one edge or both than is given, and one just inside the true gap may be missed."], "on DD-RSH-CAM": ["Our DFT code then relaxed the perfect cell and eight of the defect's structures in DD-RSH-CAM, on the same lattice. The perfect cell's atoms moved by up to 0.01 Å, which gained 0.03 eV, and the defect's structures were given the same moves beforehand. The valence-band top and the gap of 7.12 eV are DD-RSH-CAM's by our DFT code for the crystal's own cell, whose atoms were relaxed likewise, but on a k-mesh and with its symmetry kept. That widened the gap by 0.03 eV. DD-RSH-CAM's share of exact exchange falls from 100% at short range to 21% at long range, which is the inverse of the crystal's electronic permittivity, and is half way between at 0.3 Å. Where a band edge is made of d levels whose shell isn't full, DD-RSH-CAM's gap can be far too wide: by 1 to 3 eV in the monoxides from MnO to NiO (Liu et al., 2020, J. Phys.: Condens. Matter 32, 015502). In our tests it is 0.7 eV too wide in TiO₂, whose shell is empty, and in LiCoO₂, whose cobalt has no moment, it is 6.5 eV where HSE06 gives 4.2.", "At each structure's end our DFT code searched for a lower electronic state, with the net spin free. The atoms were held in that search, so it can miss a state that is lower only once they have moved. For the states that count it found none more than 0.03 eV lower.", "Last, this hybrid relaxed the defect straight from each supplied structure. At +6 that gave the state that counts, whose gain on relaxing is from there.", "With r²SCAN, VASP also relaxed the states that are stable or nearly so in a larger supercell, of 192 atoms whose images lie 14.3 Å apart, and corrected them likewise. That changed their energies by +1.26 eV at +6, +0.93 eV at +5, +0.60 eV at +4, +0.43 eV at +3, −0.02 eV at +2, 0.00 eV at +1 and −0.02 eV at 0. DD-RSH-CAM wasn't run in that cell, and its energies at those charges are given the same changes. A still larger cell might move a level by up to as much again, either way. Any other charge takes the change of the nearest one that was repeated.", "As the Fermi level rises through the gap, the defect's charge goes from +6 to +5, then +4, then +3, then +2, then +1, then 0. (+6/+5) lies 2.45 eV above the valence-band top and 4.67 eV below the conduction-band bottom. (+5/+4) lies 2.66 eV above the valence-band top and 4.47 eV below the conduction-band bottom. (+4/+3) lies 3.25 eV above the valence-band top and 3.88 eV below the conduction-band bottom. (+3/+2) lies 3.69 eV above the valence-band top and 3.43 eV below the conduction-band bottom. (+2/+1) lies 4.48 eV above the valence-band top and 2.64 eV below the conduction-band bottom. (+1/0) lies 5.14 eV above the valence-band top and 1.98 eV below the conduction-band bottom. No negative state was found to be stable in the gap.", "Counting from the valence-band top, the study from r²SCAN's energies, in HSE06's gap of 6.1 eV, has (+6/+5) at 1.88 eV; (+5/+4) at 1.99 eV; (+4/+3) at 2.57 eV; (+3/+2) at 2.80 eV; (+2/+1) at 3.67 eV; (+1/0) at 4.27 eV. That puts (+6/+5) 4.21 eV, (+5/+4) 4.09 eV, (+4/+3) 3.52 eV, (+3/+2) 3.28 eV, (+2/+1) 2.42 eV and (+1/0) 1.81 eV below HSE06's conduction-band bottom.", "At a charge of +4, with two unpaired electrons and 62% of the atoms' spin on one W, it has 6 O at 1.93 to 2.04 Å, and 4 O atoms have moved 0.6 to 0.8 Å off their sites. At a charge of +5, with one unpaired electron and 59% of the atoms' spin on one W, it has 6 O at 1.84 to 1.98 Å, and 3 O atoms have moved 0.7 to 0.9 Å off their sites. At a charge of +3, with three unpaired electrons and 62% of the atoms' spin on one W, it has 6 O at 2.01 to 2.07 Å, and 4 O atoms have moved 0.6 to 0.7 Å off their sites. At a charge of +6, it has 6 O at 1.81 to 2.01 Å, and one Hf atom has moved 1.9 Å away from it. At a charge of +2, it has 7 O at 2.03 to 2.34 Å.", "The defect's own relaxation in DD-RSH-CAM gained 0.10 eV at +6, 0.08 eV at +5, 0.06 eV at +4, 0.05 eV at +3, 0.03 eV at +2, 0.03 eV at +1 and 0.03 eV at 0.", "At a charge of +4 the defect can capture an electron from the conduction-band bottom, which frees 3.88 eV. The atoms then move, by 3.1 amu^½ Å in mass-weighted distance, and give 1.02 eV to phonons, so the emission peaks at 2.86 eV. Of that relaxation, 0.30 eV is the correction for the cell's size, mostly for the ions' polarisation beyond it. The motion and its forces are only those within the cell. By the forces that set off that motion, the phonons' mean energy is 77 meV, and so the Huang–Rhys factor is 13. That makes the band 0.66 eV wide at half its height in the cold, and 0.69 eV at 300 K. The two states' parabolas cross 2.0 eV up, which is the classical barrier to capture without light. Any error in DD-RSH-CAM's gap passes into these energies. Stiff modes rule the phonons' mean energy, so the Huang–Rhys factor is a lower bound. This isn't the light of a transition within W's own d or f shells, which wasn't calculated. This hybrid's light, as it's calculated here, wasn't checked against measurement.", "Where W has a partly filled d or f shell, its levels are less sure, since its starting structures and spins come mostly from semilocal functionals, and a hybrid too can misplace such a shell. No run was made at a negative charge, since the search stops where PBEsol shows no level of the defect's own for more electrons, so such a state isn't ruled out. At a charge of +6 the correction for the cell's size is 2.5 eV. It takes the charge as a point, and hasn't been tested here at so high a charge, so what rests on that state is less sure than usual.", "The charge +5 is stable by only 0.10 eV, which is within this method's error, so it may not be stable at all."]}, "run_times": ["HSE06 single point, with a search for lower states, in our DFT code, 2 runs (96 to 97 atoms): 877 to 1,239 s each on 8 vCPUs (AMD EPYC, Intel Xeon).", "HSE06 relaxation, with a search for lower states, in our DFT code, 8 runs (96 to 97 atoms): 593 to 7,392 s each on 8 vCPUs (AMD EPYC, Intel Xeon).", "HSE06 band edges of the host in our DFT code (12 atoms): 23 s on 16 vCPUs (AMD EPYC).", "HSE06 relaxation of the host's own cell in our DFT code (12 atoms): 108 s on 8 vCPUs (Intel Xeon).", "HSE06 band edges of the host in our DFT code (12 atoms): 85 s on 8 vCPUs (Intel Xeon).", "DD-RSH-CAM single point, with a search for lower states, in our DFT code, 2 runs (96 to 97 atoms): 1,168 to 4,571 s each on 8 vCPUs (AMD EPYC, Intel Xeon).", "DD-RSH-CAM relaxation, with a search for lower states, in our DFT code, 8 runs (96 to 97 atoms): 1,048 to 14,365 s each on 8 vCPUs (AMD EPYC, Intel Xeon).", "DD-RSH-CAM band edges of the host in our DFT code (12 atoms): 36 s on 16 vCPUs (AMD EPYC).", "DD-RSH-CAM relaxation of the host's own cell in our DFT code (12 atoms): 129 s on 8 vCPUs (AMD EPYC).", "DD-RSH-CAM band edges of the host in our DFT code (12 atoms): 186 s on 8 vCPUs (Intel Xeon).", "HSE06 relaxation, with a search for lower states, in our DFT code (97 atoms): 25 s on one H100.", "DD-RSH-CAM relaxation, with a search for lower states, in our DFT code (97 atoms): 46 s on one H100.", "HSE06 single point of a reference in our DFT code (1 atoms): 19 s on 8 vCPUs (AMD EPYC).", "r²SCAN single point, with a search for lower states, in our DFT code, 8 runs (96 to 97 atoms): 67 to 494 s each on 8 vCPUs (AMD EPYC, Intel Xeon).", "r²SCAN single point of a reference in our DFT code (1 atoms): 4 s on 8 vCPUs (AMD EPYC).", "G₀W₀ of the host in our DFT code (12 atoms): 14 s on 16 vCPUs (AMD EPYC).", "G₀W₀ of a doped supercell in our DFT code, 3 runs (97 atoms): 98 to 335 s each on 16 vCPUs (AMD EPYC, Intel Xeon)."]}